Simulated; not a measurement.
{"formula": "Th2PuS3", "space_group": "C2/m", "property": "Bader charges", "method": {"name": "r²SCAN, with Bader's analysis of the density", "program": "our DFT code", "known_error": "In our tests on over 100 crystals, our DFT code's and VASP's mean charges of an element differed by 0.01 e in the median, and by about 0.3 e at most, in perchlorates, where our DFT code's match a calculation with all the electrons."}, "notes": ["A Bader charge is not an oxidation state: in a salt it's usually smaller, and in an alloy it also counts how the atoms share the space.", "Our own script averages the atoms' charges, and gives any maximum of the density on a bond between two like atoms of a non-metal or metalloid to those atoms.", "Electrons between the atoms, as in an electride, count as an atom's unless the density has a maximum there.", "The values leave out spin–orbit coupling.", "The remaining notes are on the crystal's structure and ground state.", "A partly filled 5f shell has several states in r²SCAN, and a calculation can end in one that is up to 0.1 eV per atom above the lowest, with another gap and another ranking of the magnetic orders. In our tests, r²SCAN's volumes for metals with moments on plutonium ran from 6% too small to 10% too large.", "The ground state's moments on plutonium are the spins alone, without the orbital moments that spin–orbit coupling brings. The real moments on plutonium, and their order, may be quite different, and in many such metals they vanish.", "DFT can miss strong correlation in the 5f bands of plutonium, so the real states at the Fermi level may be quite different.", "r²SCAN can give a metal moments that are too large, or that the real one lacks, and can choose the wrong order."], "caution": "The crystal's structure or ground state is in some doubt; see the notes after the results.", "values": {"mean_charges_e": {"Th": 1.79, "Pu": 1.38, "S": -1.65}, "mean_basin_volumes_Å3": {"Th": 22.9, "Pu": 21.0, "S": 23.9}}, "structure": {"cell": {"a": 7.03, "b": 12.007, "c": 6.945, "beta": 109.05}, "sites": [["Th", "2a", 0, 0, 0], ["Th", "2d", 0, 0.5, 0.5], ["Th", "4g", 0, 0.3323, 0], ["Pu", "4h", 0, 0.1655, 0.5], ["S", "4i", 0.2452, 0, 0.7454], ["S", "8j", 0.2508, 0.1686, 0.2559]], "relaxed_in": "r²SCAN", "starting_structure": "a calculated one from the Alexandria database"}, "ground_state": {"method": "r²SCAN", "program": "our DFT code", "energy_above_hull_meV_per_atom": 11, "magnetic_order": "antiferromagnetic", "kind_of_order_is_decided_in_this_method": false}, "notes_on_the_results": {"notes": ["The remaining notes are on the crystal's structure and ground state.", "The magnetic order is undecided, since the lowest states are too close to rank with confidence."]}, "run_times": {"this_property": ["Our DFT code, r²SCAN single point with Bader charges (24 atoms, 192 k-points, spin-polarised): 4.7 min on 16 vCPUs (Intel Xeon)."]}}